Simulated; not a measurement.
{"formula": "Ta9VO25", "space_group": "I-4", "property": "point defect", "of": {"defect": "Cl on O's site", "site": ["O", "8g", 0.0563, 0.4275, 0.4885]}, "method": {"name": "HSE06 supercell at one k-point, with the atoms held where r²SCAN left them after a search in PBEsol, and corrected for its size", "program": "VASP 6.6.1, with our DFT code for the band gap and the permittivities, and pydefect 0.10.1 for the correction", "known_error": "Twenty donors' levels were 0.13 eV from measured ones on average, but the eight deeper than 0.1 eV were 0.3 off and the worst 1.2."}, "notes": ["VASP then ran HSE06 on three of the defect's structures and on the perfect cell, with the atoms held. Those are the states that were stable in r²SCAN or might become so, and the hybrid hasn't tested any other charge. The valence-band top is the perfect cell's highest level, moved by r²SCAN's step from its k-point to the true top, and the gap of 4.0 eV is HSE06's by our DFT code. These values leave out spin–orbit coupling, which hardly changes the ground state's gap.", "Only the nearest neighbours are listed, so longer bonds may be left out.", "The remaining notes are on the crystal's structure and ground state.", "In our tests on thirteen oxides of pentavalent V, the gap in r²SCAN was from 13% narrower than the measured one to 30% wider, and more often wider."], "caution": "Some of these results are doubtful; see the notes after them.", "values": {"host_band_gap_eV": 4.05, "stable_charges": [1, 0, -1], "transition_levels": [{"charges": "+1/0", "above_valence_band_eV": 2.55, "below_conduction_band_eV": 1.49}, {"charges": "0/-1", "above_valence_band_eV": 4.0, "below_conduction_band_eV": 0.05}]}, "structure": {"cell": {"a": 15.734, "c": 3.828}, "sites": [["Ta", "2a", 0, 0, 0], ["Ta", "8g", 0.1033, 0.2201, 0.9984], ["Ta", "8g", 0.1184, 0.6764, 0.997], ["V", "2c", 0, 0.5, 0.25], ["O", "2b", 0, 0, 0.5], ["O", "8g", 0.0114, 0.7211, 0.9954], ["O", "8g", 0.052, 0.1157, 0], ["O", "8g", 0.0563, 0.4275, 0.4885], ["O", "8g", 0.1128, 0.2524, 0.4975], ["O", "8g", 0.1475, 0.6585, 0.5024], ["O", "8g", 0.1767, 0.7833, 0.0066]], "relaxed_in": "r²SCAN", "starting_structure": "a calculated one from the Materials Project"}, "ground_state": {"method": "r²SCAN", "program": "our DFT code", "energy_above_hull_meV_per_atom": 0, "magnetic_order": "none"}, "notes_on_the_results": {"notes": ["Charges from +1 to −1 were calculated, in a supercell of 105 atoms whose images lie 11.5 Å apart. There, at one mean-value k-point, away from Γ, VASP relaxed twelve defect structures with PBEsol, and then, with r²SCAN, the best at each charge that the defect held. A relaxation stops, often at its first step in the second functional, once it is predicted to gain under 4 meV more in the first or 8 meV in the second, and that gain is counted. One that runs out of steps may have up to 50 meV left. The size correction (after Kumagai and Oba) uses a static permittivity of 35 to 55 by axis. Of three sites it is on the one that is lowest at a charge of +1, by 0.08 and 0.21 eV in PBEsol. Its other charges were started only there, and on another site its levels may differ. Of the seven sites that O has, only three were calculated.", "As the Fermi level rises through the gap, the defect's charge goes from +1 to 0, then −1. (+1/0) lies 2.55 eV above the valence-band top and 1.49 eV below the conduction-band bottom. (0/−1) lies 4.00 eV above the valence-band top and 0.05 eV below the conduction-band bottom.", "Counting from the valence-band top, the study from r²SCAN's energies, in the same gap, has (+1/0) at 2.94 eV; (0/−1) at 3.69 eV.", "At a charge of +1, it has 1 V at 2.34 Å, 1 Ta at 2.48 Å and 2 O at 2.73 to 2.81 Å, where O had 1 V at 1.71 Å, 1 Ta at 2.02 Å and 2 O at 2.74 to 2.86 Å, and lies 0.3 Å off the site, and one V atom has moved 0.8 Å away from the defect's site. At a charge of 0, with one unpaired electron and 87% of the atoms' spin on one V, it has 1 V at 2.37 Å, 1 Ta at 2.46 Å and 2 O at 2.80 to 2.83 Å, where O had 1 V at 1.71 Å, 1 Ta at 2.02 Å and 2 O at 2.74 to 2.86 Å, and lies 0.3 Å off the site, and one V atom has moved 0.8 Å away from the defect's site. At a charge of −1, it has 1 V at 2.42 Å, 1 Ta at 2.43 Å and 4 O at 2.86 to 2.94 Å, where O had 1 V at 1.71 Å, 1 Ta at 2.02 Å and 4 O at 2.74 to 2.89 Å, and lies 0.3 Å off the site, and one V atom has moved 1.1 Å away from the defect's site.", "At a charge of −1, HSE06 leaves a force of 1.1 eV/Å, net of any in the perfect cell, on an atom, so that state might gain up to some tenths of an eV by relaxing.", "The level (0/−1) lies so near the conduction-band bottom that the charge −1 may not be stable. In the study in r²SCAN, the last electron at a charge of −1 is bound hardly more deeply, if at all, than one that traps itself in the perfect crystal, which gains 0.65 eV with its self-interaction avoided. So it may belong or pass to the host, and that charge may not be stable. In such a compound of Ta and V, HSE06's gap may be too wide as well as too narrow, and the levels' depths err with it."]}, "run_times": {"this_property": ["Our DFT code, r²SCAN single point (35 atoms, 24 k-points): 26 s on 4 vCPUs (AMD EPYC).", "Our DFT code, HSE06 single point with band energies (35 atoms, 24 k-points, bands at 3 k-points): 5.2 min on 16 vCPUs (AMD EPYC).", "Our DFT code, r²SCAN single point with band energies (35 atoms, 40 k-points, bands at 4 k-points): 15 s on 16 vCPUs (AMD EPYC).", "Our DFT code, r²SCAN DFPT Γ-point phonons, permittivity and Born charges with their ground state (35 atoms, 24 k-points, further k-points of its own for the field's response): 2.6 min on 16 vCPUs (AMD EPYC).", "Our DFT code, r²SCAN DFPT Γ-point phonons with their ground state (35 atoms, 80 k-points): 4.8 min on 16 vCPUs (AMD EPYC).", "pydefect, finite-size charge corrections, 13 runs: 2 to 3 s each on 4 vCPUs, summing to 31 s.", "Its runs, timed or not, include those on the perfect crystal, and the semilocal search for the defect's structures."]}}